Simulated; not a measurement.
{"formula": "KRuIO6", "space_group": "P312", "property": "effective masses", "method": {"name": "r²SCAN without spin–orbit coupling or phonons, as the bare bands' conductivity masses, averaged over each edge's carriers at 300 K", "program": "The DFT code and BoltzTraP2 26.3.1"}, "notes": ["A carrier's mass is the harmonic mean over directions.", "The distance to the next band is the least at one k-point, among the states within 0.1 eV of the edge.", "A density-of-states mass is that of one band with both spins which would hold as many carriers.", "Spin–orbit coupling on its heavy atoms can change the masses markedly.", "The moments are held in their order, which a real crystal may have lost at 300 K. Another order, even of nearly the same energy, can halve or double a heavy mass.", "Values are capped at 50 mₑ. A heavier mass is only rough, and the interpolation's noise can make it far too light.", "Coordinates of k are in the reciprocal axes of the conventional cell.", "The remaining notes are on the crystal's structure and ground state.", "The magnetic orders were compared without spin–orbit coupling, which is strong on Ru, and can change which is lowest.", "r²SCAN can choose the wrong magnetic order, or give one to a crystal that really has none."], "caution": "Some of these results are doubtful; see the notes after them.", "values": {"electron_mass_mₑ": 20, "electron_masses_by_direction_mₑ": {"in the ab plane": 15, "along c": "over 50"}, "electron_density_of_states_mass_mₑ": 14, "effective_density_of_conduction_states_at_300_K_per_cm3": 1.3e+21, "conduction_bottom_at": "M", "distance_to_the_next_conduction_band_of_its_spin_eV": 0.1, "distance_to_the_conduction_bottom_of_the_other_spin_eV": 1.18, "hole_mass_mₑ": 1.5, "hole_masses_by_direction_mₑ": {"in the ab plane": 1.0, "along c": 26}, "hole_density_of_states_mass_mₑ": 2.3, "effective_density_of_valence_states_at_300_K_per_cm3": 8.7e+19, "valence_top_at": "near k = (0.33, 0.33, 0.35)", "distance_to_the_next_valence_band_of_its_spin_eV": 2.3, "distance_to_the_valence_top_of_the_other_spin_eV": 0.75}, "structure": {"cell": {"a": 5.208, "c": 5.953}, "sites": [["K", "1a", 0, 0, 0], ["Ru", "1d", "1/3", "2/3", 0.5], ["I", "1f", "2/3", "1/3", 0.5], ["O", "6l", 0.3895, 0.0092, 0.6831]], "relaxed_in": "r²SCAN", "starting_structure": "a calculated one from the Alexandria database"}, "ground_state": {"method": "r²SCAN", "program": "dft", "energy_above_hull_meV_per_atom": 21, "magnetic_order": "ferromagnetic", "kind_of_order_is_decided_in_this_method": false}, "notes_on_the_results": {"notes": ["Electrons, whose edge lies at M: 15.4 mₑ in the ab plane and 61 along c, with a harmonic mean of 20.5. Their density-of-states mass, that of one band with both spins which would hold as many carriers as all their valleys do, is 13.5 mₑ. At the edge's own wavevector, the next band of its spin lies 0.35 eV higher. Among the states within 0.1 eV of the edge, that vertical distance falls to about 0.10 eV. The other spin's edge lies about 1.18 eV higher.", "The gap of these bands, 0.55 eV, is well under HSE06's, 1.87, so their edges may be other states than the real ones, or have other shapes.", "The remaining notes are on the crystal's structure and ground state.", "The magnetic order is undecided, since the lowest states are too close to rank with confidence.", "Without a U, the gap in r²SCAN of a compound with moments on an open d shell can be several times too narrow."], "on_the_method": {"known_error": "We have no test on magnets or on bands as narrow as its electrons', whose masses depend strongly on the functional, and whose real carriers often hop as small polarons."}}, "run_times": {"this_property": ["r²SCAN single point with band energies, 5 runs (9 atoms, 392 k-points, spin-polarised): from 7 s (bands at 55 k-points) to 29 s (bands at 320 k-points) on 16 vCPUs, summing to 75 s.", "r²SCAN single point with band energies (9 atoms, 392 k-points, bands at 1 k-point, spin-polarised): 38 s on 4 vCPUs (Intel Xeon).", "BoltzTraP2, band interpolation and Boltzmann transport (9 atoms, 3 bands, 394 irreducible k-points): 7 s on 4 vCPUs (AMD EPYC).", "Together these used 23 vCPU-minutes."]}}